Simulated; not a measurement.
{"formula": "CoZnSn", "space_group": "Cmcm", "property": "electric field gradients and quadrupole couplings", "method": {"name": "r²SCAN", "program": "dft", "known_error": "In our tests on 74 crystals, none a known magnet or with a U, 83 quadrupole couplings lay typically 10% from the measured ones, but small ones can be far off, and in four salts with nearly degenerate d orbitals Fe's Mössbauer splittings were mostly 1.6 to 3 times too large."}, "notes": ["The gradients are for atoms at rest. Vzz is the tensor's principal value of largest size. A coupling is the size of eQVzz/h, for the isotope's tabulated quadrupole moment Q (Stone, IAEA, INDC(NDS)-0833, 2021).", "Spin–orbit coupling is left out, which can move the gradients at and beside Sn. In our tests it moved some heavy elements' by next to nothing, and Bi's in Bi₂Se₃ by over half.", "The gradients are those of the magnetic state, whose order, uneven filling of the orbitals or slight distortion can give a site a gradient or an asymmetry that the structure's symmetry forbids. Where it makes a site's atoms differ, the largest is given. An NQR line leaves out the hyperfine field of that order, which would split it.", "The remaining notes are on the crystal's structure and ground state.", "r²SCAN puts the magnetic metals Cr, Fe and Co too low in energy beside many of their compounds, so one that has been made can seem unstable, most of all where that element is among its competing phases. r²SCAN puts grey tin, the reference for Sn, about 0.1 eV per atom too far below white tin, the metal (against the real difference in Mehl et al., arXiv:2010.07168). So a metal's formation energy can be about 0.1 eV too high for each Sn atom, as our fit to measured intermetallics also finds, with a wide scatter. That changes its energy above the hull only where elemental Sn is a competing phase.", "r²SCAN can give a metal moments that are too large, or that the real one lacks, and can choose the wrong order."], "caution": "Some of these results are doubtful; see the notes after them.", "values": {"sites": {"Co": {"Vzz_1e21_V_per_m2": -2.36, "asymmetry": 0.71, "Vzz_axis": "along b (towards a neighbouring Sn)", "isotope": "59Co", "quadrupole_coupling_size_MHz": 24.0, "highest_NQR_line_MHz": 4.87}, "Zn": {"Vzz_1e21_V_per_m2": 8.85, "asymmetry": 0.33, "isotope": "67Zn", "quadrupole_coupling_size_MHz": 26.1, "highest_NQR_line_MHz": 7.68}, "Sn": {"Vzz_1e21_V_per_m2": -9.75, "asymmetry": 0.13}}}, "structure": {"cell": {"a": 3.896, "b": 9.106, "c": 5.175}, "sites": [["Co", "4c", 0, 0.4132, 0.25], ["Zn", "4a", 0, 0, 0], ["Sn", "4c", 0, 0.7049, 0.25]], "relaxed_in": "r²SCAN", "starting_structure": "a calculated one from the Alexandria database"}, "ground_state": {"method": "r²SCAN", "program": "dft", "energy_above_hull_meV_per_atom": 88, "magnetic_order": "antiferromagnetic"}, "notes_on_the_results": {"notes": ["By Löwdin's projections, Co's d orbitals hold 8.11 electrons, and dxy + dx²−y² − (dxz + dyz)/2 − dz² is −0.08, with z along the axis of Vzz. These counts move charge from anions to cations, so they compare only between sites with like neighbours, and to about 0.03 electron. A positive imbalance makes Vzz more positive, but uneven p orbitals, which aren't counted, often outweigh it.", "At Zn and Sn, a coarser mesh of k-points may change the gradient by up to a quarter, or by 0.04 × 10²¹ V/m² where it is small."]}, "run_times": {"this_property": ["r²SCAN single point with electric field gradients, 2 runs (12 atoms, spin-polarised): 37 s (490 k-points) and 74 s (1,040 k-points) on 16 vCPUs (AMD EPYC).", "r²SCAN single point (12 atoms, 490 k-points, spin-polarised): 47 s on 16 vCPUs (AMD EPYC).", "Together these used 42 vCPU-minutes."]}}